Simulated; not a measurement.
{"formula": "CeCo4B4", "space_group": "P4_2/nmc", "property": "optical response and colour of a metal", "method": {"name": "r²SCAN", "program": "dft", "known_error": "In our tests on 21 metals, its reflectance near 633 nm missed the measured one by 4 percentage points in the median, but by 19 to 28 in copper, TiN and AuAl₂, and in an earlier test by 38 in VN."}, "notes": ["The spectrum is that of independent particles, without local fields or spin–orbit coupling. The free electrons' damping isn't calculated, but taken as 0.1 eV. The transitions between bands are smeared by 0.1 eV, and their lifetimes, which would smooth peaks and dips, are left out.", "A reflectance is a flat surface's at normal incidence, and the colour is that of its mirror reflection in daylight. They and ε are means over polarisations. The film is free-standing and has that mean ε, and the sunlight is AM1.5G. The sphere is far smaller than the wavelength, and a value for a range is a mean over photon energy.", "The lowest plasmon is taken as the first energy at which ε₁ rises through zero with an ε₂ under 2, or under 5 if that zero is sharp. The strongest peak of energy loss can lie far higher. Over 8 eV ε₁ often grazes zero, so the plasmon can be many eV wide, and another zero could have counted. Its energy hasn't been tested against measurement.", "The remaining notes are on the crystal's structure and ground state.", "r²SCAN leaves the 4f electron of trivalent Ce at the Fermi level, which can make an insulator a metal. A partly filled 4f shell has several states in r²SCAN, and a calculation can end in one that is up to 0.1 eV per atom above the lowest. r²SCAN puts the magnetic metals Cr, Fe and Co too low in energy beside many of their compounds, so one that has been made can seem unstable, most of all where that element is among its competing phases.", "r²SCAN can give a metal moments that are too large, or that the real one lacks, and can choose the wrong order."], "caution": "Some of these results are doubtful; see the notes after them.", "structure": {"origin_choice": 2, "cell": {"a": 5.043, "c": 6.986}, "sites": [["Ce", "2a", 0.75, 0.25, 0.75], ["Co", "8g", 0.25, 0.5042, 0.6158], ["B", "8g", 0.25, 0.0768, 0.9097]], "relaxed_in": "r²SCAN", "starting_structure": "a measured one from the Crystallography Open Database"}, "values": {"unscreened_plasma_energy_of_free_electrons_eV": 2.1, "least_unscreened_plasma_energy_over_polarisations_eV": 1.6, "polarisation_of_plasmon_and_onset": "across c", "lowest_plasmon_eV": 17.81, "interband_onset_eV": null, "reflectance_percent": {"450 nm": 53, "550 nm": 56, "633 nm": 57, "650 nm": 58}, "permittivity_at_633_nm": {"ε1": 1.9, "ε2": 27}, "interband_ε2": {"0.5 eV": 33, "0.75 eV": 33, "1 eV": 34, "1.25 eV": 37, "1.5 eV": 37, "2 eV": 26, "3 eV": 15, "5 eV": 8.5}, "colour_CIELAB": {"L*": 79, "a*": 0, "b*": 2, "C*": 2}, "sunlight_absorbed_by_an_opaque_piece_percent": 43, "daylight_through_a_10_nm_film_percent": 19, "width_of_hyperbolic_range_eV": 0.0, "absorption_of_a_small_sphere_in_water_um2_per_um3": {"400 to 700 nm": 13, "700 to 1350 nm": 3.3}, "mean_interband_ε2_from_800_to_2500_nm": 35}, "ground_state": {"method": "r²SCAN", "program": "dft", "energy_above_hull_meV_per_atom": 5, "magnetic_order": "antiferromagnetic"}, "notes_on_the_results": {"notes": ["The free electrons' plasma energy is 2.10 eV (2.3 across c and 1.6 along c). The plasmon is given for light polarised across c, where the crystal conducts best. That polarisation's ε₁ first rises through zero at 0.41 eV, but with an ε₂ of 37 that is too damped to count as a plasmon. The lowest zero that is sharp, or has little loss, is the plasmon at 17.81 eV.", "Up to 8 eV, the mean ε₂ of the transitions between bands has a local peak of 38 at 1.3 eV. For light polarised across c, the ε₂ of the transitions between bands is already over 1 at 0.3 eV, the lowest energy that is looked at, so no onset is given. A clear window, in which it stays under 1 just above the plasmon, is looked for only where the plasmon lies under 5 eV.", "At 633 nm, depending on the polarisation, it reflects 57% across c and 59% along c, a contrast of 2 points.", "The absorption of a small sphere of it in water has no strong, clear peak between 0.5 and 5 eV, but rises to 48 μm² per μm³ by 5 eV. The sphere's plasmon needs ε₁ near −3.5 and a small ε₂.", "From 3.59 eV to 5.58 eV, ε₁ is negative for one polarisation and positive for another, and that is the widest of several such stretches. But to count as hyperbolic it has to be larger in size than ε₂ in both, and no such range is 0.05 eV wide. Within that stretch it comes nearest at 4.69 eV, where ε is 1.1 + 7.9i across c and −1.2 + 8.6i along c.", "These are the figures of the magnetic order that is given, and can change much with that order. The plasma energy and colour can be far off if the moments are false. Correlation, which makes the electrons of a narrow f band heavier, is left out, so the real plasma energies are probably lower. Its magnetic order, with its orbitals, has less symmetry than the structure, and so adds to any difference between polarisations. Domains, or warmth, would average that part out. r²SCAN misplaces the f levels of Ce, so the transitions from or to them are unreliable.", "The remaining notes are on the crystal's structure and ground state.", "In its magnetic order, a distortion shifts atoms by up to 0.03 Å, which is averaged out in the structure that is given."]}, "run_times": {"this_property": ["r²SCAN single point with independent-particle optics (36 atoms, 245 k-points, 248 empty bands, spin-polarised): 88 min on 16 vCPUs (AMD EPYC)."]}}